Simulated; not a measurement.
{"formula": "Y3Fe2Si3", "space_group": "Cmcm", "property": "magnetic ground state among collinear orders", "method": {"name": "r²SCAN", "program": "dft", "known_error": "On metals of V to Ni other than oxides and halides in our tests, it told rightly whether a magnet has a net moment or is an antiferromagnet in 82 of 96, made strong magnets' net moments 14% too large on average, and gave moments to 13 of 22 that have no magnetic order. Its competing phases and elements may have used any of our builds. Put on one zero, their energies agreed within 0.13 meV per atom in nine of ten, but about one magnetic run in fifty ended in another state."}, "notes": ["The moments are spins alone, and a site's is that within a sphere whose radius is about 0.4 of its atom's shortest bond.", "A label such as Y1 counts that element's sites, in the structure's order.", "r²SCAN puts the magnetic metals Cr, Fe and Co too low in energy beside many of their compounds, so one that has been made can seem unstable, most of all where that element is among its competing phases.", "Plain r²SCAN's moments in the antiferromagnetic metals that we tested were about right where the measured ones are large, but 1 to 2 μB too high where those are about 2 μB or less. Plain r²SCAN also gives moments, small or large, to many metals that have no magnetic order."], "caution": "Some of these results are doubtful; see the notes after them.", "values": {"magnetic_order": "antiferromagnetic", "kind_of_order_is_decided_in_this_method": true, "net_moment_μB_per_formula_unit": 0.0, "site_moments_μB": {"Y1": [0.15, -0.15], "Y2": [0.05, -0.05], "Fe": [2.36, -2.36]}, "list_of_orders": [{"order": "the ground state's order (spins opposed in all of the Fe–Fe pairs at 3.18 Å, none at 4.63 Å and all at 5.12 Å)", "energy_meV_per_magnetic_atom": -33}, {"order": "spins opposed in half of the Fe–Fe pairs at 3.18 Å, none at 4.63 Å and none at 5.12 Å", "energy_meV_per_magnetic_atom": -24}, {"order": "spins opposed in half of the Fe–Fe pairs at 3.18 Å, all at 4.63 Å and none at 5.12 Å", "energy_meV_per_magnetic_atom": -16.3}, {"order": "spins opposed in all of the Fe–Fe pairs at 3.18 Å, all at 4.63 Å and all at 5.12 Å", "energy_meV_per_magnetic_atom": -11.7}, {"order": "parallel spins", "energy_meV_per_magnetic_atom": 0}]}, "structure": {"cell": {"a": 4.136, "b": 10.543, "c": 13.854}, "sites": [["Y", "4c", 0, 0.1342, 0.25], ["Y", "8f", 0, 0.4192, 0.1137], ["Fe", "8f", 0, 0.285, 0.5816], ["Si", "4c", 0, 0.8277, 0.25], ["Si", "8f", 0, 0.1184, 0.0386]], "relaxed_in": "r²SCAN", "starting_structure": "a calculated one from the Materials Project"}, "ground_state": {"method": "r²SCAN", "program": "dft", "energy_above_hull_meV_per_atom": 39}, "notes_on_the_results": {"notes": ["By their coarse meshes of k-points, the list's energies can be several meV off.", "Spins are opposed in all of the Fe–Fe pairs at 3.15 Å and in none at 4.14 Å. The spins form (001) layers 2.3 to 4.7 Å apart, two up and two down.", "This is the lowest state found from 14 collinear starts. The list's distances and energies, per Fe, are from rougher runs with fewer k-points, on the structure relaxed from parallel spins. With the two compared states relaxed and with the full k-points, this state lies 53 meV per Fe below parallel spins. The list leaves out further states, from −1.8 up."]}}